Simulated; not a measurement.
{"formula": "KCdZnBr5", "space_group": "C2/c", "property": "spin–orbit splittings at the band edges", "method": {"name": "r²SCAN with spin–orbit coupling", "program": "dft", "known_error": "In our tests on 11 semiconductors with no atom heavier than tellurium, r²SCAN's split-off energies were typically 5% under the measured ones (in Carrier and Wei, arXiv:cond-mat/0403409), while its gaps are usually too narrow, and its spin splittings have had only one test against measurement (Sakano et al., arXiv:1205.3005)."}, "notes": ["The bands, and so the gap, were made self-consistent with spin–orbit coupling, with no atom moved.", "The crystal has an inversion, which with time reversal keeps every level twofold, so no band's spins are split.", "Coordinates of k are in the reciprocal axes of the conventional cell.", "The remaining notes are on the crystal's structure and ground state.", "The gap of a halide in r²SCAN+rVV10 is typically 25 to 35% too narrow, by our tests."], "structure": {"cell": {"a": 9.116, "b": 12.126, "c": 9.65, "beta": 112.32}, "sites": [["K", "4e", 0, 0.3552, 0.25], ["Cd", "4a", 0, 0, 0], ["Zn", "4e", 0, 0.6849, 0.25], ["Br", "4e", 0, 0.0887, 0.25], ["Br", "8f", 0.1273, 0.207, 0.6196], ["Br", "8f", 0.1817, 0.4284, 0.9485]], "relaxed_in": "r²SCAN+rVV10", "starting_structure": "a calculated one from the Alexandria database"}, "values": {"r²SCAN_gap_without_the_coupling_eV": 3.26, "r²SCAN_gap_with_the_coupling_eV": 3.2, "valence_top_at": "near k = (0, 0.33, 0)", "conduction_bottom_at": "Γ", "valence_spin_splitting_meV": 0, "valence_spin_splitting_coefficient_α_eV_Å": 0, "conduction_spin_splitting_meV": 0, "conduction_spin_splitting_coefficient_α_eV_Å": 0}, "ground_state": {"method": "r²SCAN+rVV10", "program": "dft", "energy_above_hull_meV_per_atom": 26, "magnetic_order": "none"}, "notes_on_the_results": {"notes": ["Without the coupling, neither edge is a threefold level that lies clear of the other bands, so no split-off energy is given."]}, "run_times": {"this_property": ["r²SCAN single point (16 atoms, 3×3×3 k-mesh): 18 s on 4 vCPUs (Intel Xeon).", "r²SCAN single point (16 atoms, 84 k-points): 8 s on 16 vCPUs (Intel Xeon).", "r²SCAN single point with band energies, 2 runs (16 atoms, 3×3×3 k-mesh): 7 s (bands at 40 k-points) and 9 s (bands at 56 k-points) on 16 vCPUs.", "r²SCAN+SOC single point with band energies (16 atoms, 3×3×3 k-mesh, with a search for the band edges over many further k-points): 31 s on 16 vCPUs (Intel Xeon).", "Together these used 16 vCPU-minutes."]}}